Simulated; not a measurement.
{"fragment": "F", "formula": "F", "covered_by": "F*, 16 in the cell, or 10.2 a nm²", "face": "IrSi(011)", "about": "Part of a network of reactions for the thermal atomic layer deposition of IrSi on itself. The slab was cut from the crystal at rev-vdW-DF2's lattice (a = 5.556, b = 3.295, c = 6.265 Å), and is 7.4 Å thick, with its lowest 50% of atoms held and Si outermost. In rev-vdW-DF2 it had the lowest surface energy, by only 1 to 3%, of 38 endings of 9 low-index faces that aren't polar, each in its smallest cell, at chemical potentials midway between those of the film's equilibria with its two neighbouring solids. In rev-vdW-DF2's tests of this slab with Cl, CO and an adatom, a finer k-mesh than the energies' moved an energy of adsorption by up to 0.03 eV (1.6%), and more held layers by 0.07 eV (4.1%), where the percentages are of those energies' mean size.", "method": "Plane-wave PAW DFT in our DFT code. rev-vdW-DF2 made the structures and vibrations, from starts that learned potentials proposed, and r²SCAN+rVV10, optB88-vdW and RPBE are single points on those structures. optB88-vdW is close kin to rev-vdW-DF2, so their agreement shows little. RPBE has no dispersion, so it binds large fragments too weakly, to the slab and to each other. A star marks what is adsorbed. Energies are electronic, with no zero-point energy unless they say so. PET-MAD ran with D3 dispersion. The slab is Ir48Si48, with its lowest 48 atoms held, in a cell of 1.57 nm² by 22.5 Å, with a dipole correction. Its k-mesh is 2×2 shifted for structures and 2×2 shifted for energies, which are extrapolated from a Gaussian smearing of 0.2 eV. Each energy had a search for lower electronic states. rev-vdW-DF2's also tested for a magnet, and the other methods have spin only where it found one. In a bond or a structure the slab's atoms are marked (s) and the layer's (l), and z is from the slab's highest atom under the layer alone. Atoms count as bonded within 1.22 times the sum of their covalent radii plus 0.1 Å, and hollows of different stacking aren't told apart. Wavenumbers are with the slab held still, so by the reduced mass the stretch of a bond to one of its atoms is too low, by up to about half where that atom is much the lighter. The layer is held still too, so the stretch of a heavy atom's bond to one of its light atoms can be several times too low. The layer's copies are spectators, and whatever the equation names is added to them. Every structure has that same count, which stay whole on the slab but are arranged anew, and its energy is taken against the layer alone, as its own search arranged it, which needn't be the lowest way. What is added can squeeze the spectators into the rest of a small cell, which can cost more than on a wide face at this coverage. Only a metal atom that is added, bare or in a complex, may bond to spectators, and not if one of its ligands is their like. Any other bond to one counts as another species, and so as another step. Whether such a layer would form, or last at a process's temperature, isn't tested here.", "the_layer_alone_in_rev-vdW-DF2": {"copies_by_their_bonds": {"F to 1 Si": 14, "F to 1 Ir and 1 Si": 2}, "it_rebuilds_the_face": "It moves atoms of the slab by up to about 1.5 Å."}, "known_errors": ["Against 9 binding energies of H, O and small molecules on Ru, Rh and Ir, derived from measurements, the mean absolute error was 0.33 eV (29% of the mean size) in rev-vdW-DF2, 0.49 (43%) in r²SCAN+rVV10, 0.33 (29%) in optB88-vdW and 0.29 (25%) in RPBE. In rev-vdW-DF2, all of them were too strong. RPBE's error is mostly that of NH₃ and two alkanes, which it binds too weakly or not at all. In rev-vdW-DF2, 7 differences between them of over 0.2 eV (0.61 on average) were 25% off, and 100% had the right sign. So rev-vdW-DF2 missed our pass mark (0.2 eV and 25%, with differences under 50% off and 85% right in sign). Trends between faces are barely tested. No measured case had a halogen, a precursor or a large ligand, or was on Mo or a compound.", "That check is of clean faces. Among spectators only two values were checked, water's binding among O on Ru and CO's barrier to burning among O on Rh (with 0.44 of a layer, against the measured 0.5), and the mean absolute error was 0.18 eV (20% of the mean size) in rev-vdW-DF2, 0.33 (37%) in r²SCAN+rVV10, 0.18 (21%) in optB88-vdW and 0.27 (30%) in RPBE. These are too few for a pass.", "A lower arrangement may exist. A fragment that is no step's reactant has seldom had such a start.", "Of 161 random states and tops on covered faces, a search twice as long from another seed found one lower by over 0.1 eV for 29 (18%), by 1.12 eV at most, and only a higher one for 25. It found one for 1 of the 2 that had none.", "In 14 random cases with no spin in the narrower cells, VASP's r²SCAN+rVV10 gave the saddles' heights over their two ends within 0.008 eV of this program's on average (1.0% of their mean size), and 0.04 eV at worst."], "search": "The learned potential PET-MAD relaxed 116 starts, and then 128 changes to the lowest. Some were set aside, as one of the slab's atoms left its site (21 starts). Another learned potential relaxed the lowest again. DFT relaxed 4 of the proposed structures.", "reaction": "F(g) → F*", "its_energy_eV": {"covered": {"r²SCAN+rVV10": -5.17, "optB88-vdW": -5.25, "RPBE": -4.74, "signs": "agree"}, "clean": {"rev-vdW-DF2": -5.52, "r²SCAN+rVV10": -5.49, "optB88-vdW": -5.48, "RPBE": -5.1}}, "rise_from_the_clean_face_eV": {"r²SCAN+rVV10": 0.32, "optB88-vdW": 0.23, "RPBE": 0.36, "signs": "agree"}, "in_rev-vdW-DF2": {"bonded": "F to 1 Si", "bonded_on_the_clean_face": "F to 1 Si", "bonds_to_the_slab_Å": {"F1–Si(s)": [1.6]}, "bader_charge_e": -0.82, "work_function_eV": {"the_layer_alone": 6.89, "with_it": 7.03}, "to_the_nearest_spectators_Å": ["F1–F(l) 2.66", "F1–F(l) 3.37", "F1–F(l) 3.62"], "structure_Å": "F1 0.00 0.00 0.84; Si(s) 0.08 -0.11 -0.75; F(l) 2.28 -1.37 0.85; F(l) -2.94 1.63 0.62; F(l) 1.12 3.44 0.80"}, "notes_on_the_results": {"doubts": ["F*, with the layer, moves an atom of the slab by about 2.09 Å, so it doesn't simply lie on the face as that was cut.", "In rev-vdW-DF2 2 of 4 starts of F* didn't stay as they were. The lowest of those moved an atom of the surface by 2.2 Å, 0.10 eV above the given state."]}, "run_times": ["a search for a fragment's layers with the learned potential PET-MAD (120 atoms): 2,787 s on 16 vCPUs (AMD EPYC).", "anneals by molecular dynamics, and relaxations with a learned potential, and not DFT (112 atoms): 114 s on one shared H100.", "relaxations with a learned potential, and not DFT, 2 runs (112 to 113 atoms): 2 s each on one shared H100.", "rev-vdW-DF2 relaxation of a slab in our DFT code, 9 runs (112 to 113 atoms): 112 to 411 s each on 16 vCPUs (AMD EPYC, Intel Xeon).", "rev-vdW-DF2 single point on a slab in our DFT code, with a search for lower electronic states, 5 runs (112 to 113 atoms): 37 to 349 s each on 16 vCPUs (AMD EPYC, Intel Xeon).", "a search for a fragment's poses with the learned potential PET-MAD (97 atoms): 74 s on 16 vCPUs (AMD EPYC).", "a search for a fragment's poses among spectators with the learned potential PET-MAD (113 atoms): 1,110 s on 16 vCPUs (Intel Xeon).", "r²SCAN+rVV10 single point on a slab in our DFT code, with a search for lower electronic states, 3 runs (112 to 113 atoms): 218 to 867 s each on 16 vCPUs (AMD EPYC, Intel Xeon).", "optB88-vdW single point on a slab in our DFT code, with a search for lower electronic states, 3 runs (112 to 113 atoms): 49 to 69 s each on 16 vCPUs (AMD EPYC, Intel Xeon).", "RPBE single point on a slab in our DFT code, with a search for lower electronic states, 3 runs (112 to 113 atoms): 35 to 137 s each on 16 vCPUs (AMD EPYC, Intel Xeon).", "rev-vdW-DF2 force constants of an adsorbate by finite differences in our DFT code (113 atoms): 254 s on 16 vCPUs (Intel Xeon)."]}